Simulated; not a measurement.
{"formula": "TlAuH2Cl8", "space_group": "P-1", "property": "refractive index and optical absorption", "method": {"name": "r²SCAN+rVV10 by independent particles, moved to HSE06's gap, without excitons, local fields, phonons or spin–orbit coupling", "program": "dft", "known_error": "In our tests on 54 crystals with direct gaps over 1.2 eV, it missed the refractive index measured below the gap by 3% on average, while Abbe numbers were about a quarter too high, and absorption near the edge was often only half the measured."}, "notes": ["Local fields would lower the index and the absorption most for light polarised perpendicular to its chains. If p, d or f levels of Tl and Au form a band edge, spin–orbit coupling mixes them, which can brighten a weak or forbidden transition, though not one that parity forbids, and can shrink the spread between polarisations.", "If this gap lies between the filled and the empty d levels of Au, excitations within that shell can absorb light far below it.", "The onsets share the error of HSE06's gap. In our one test on a compound with trivalent Cu, Ag or Au, the mixed-valent AgO, HSE06's gap was a few tenths of an eV narrower than the measured one, though it often overstates other metals' gaps between d levels.", "In our tests on five halides of Tl or Pb, HSE06's gap with the coupling was 0.4 to 1.0 eV narrower than the measured one.", "Coordinates of k are in the reciprocal axes of the conventional cell.", "The remaining notes are on the crystal's structure and ground state.", "In our tests on compounds of Rh, Ir, Pd, Pt or Au with oxygen or a halogen, the gap in r²SCAN+rVV10 was typically 30 to 50% narrower than HSE06's, which may itself be too wide."], "structure": {"cell": {"a": 6.655, "b": 6.68, "c": 7.605, "alpha": 66.6, "beta": 88.78, "gamma": 73.4}, "sites": [["Tl", "1a", 0, 0, 0], ["Au", "1g", 0, 0.5, 0.5], ["H", "2i", 0.3873, 0.9983, 0.749], ["Cl", "2i", 0.0619, 0.4271, 0.8198], ["Cl", "2i", 0.1398, 0.9675, 0.298], ["Cl", "2i", 0.3431, 0.288, 0.5077], ["Cl", "2i", 0.4096, 0.8086, 0.9096]], "relaxed_in": "r²SCAN+rVV10", "starting_structure": "a calculated one from the Alexandria database"}, "values": {"refractive_index_at_long_wavelengths": 1.92, "electronic_permittivity": 3.7, "refractive_index_at_589_nm": 2.01, "refractive_index_at_589_nm_by_polarisation": {"at 25° from b": 1.8, "at 43° from a": 2.03, "at 28° from c": 2.17}, "birefringence_at_long_wavelengths": 0.313, "birefringence_at_589_nm": 0.377, "abbe_number": 13, "onset_of_direct_absorption_at_1_per_μm_eV": 3.13, "onset_above_band_gap_eV": 0.26, "onset_of_direct_absorption_at_10_per_μm_eV": 3.52, "direct_absorption_at_589_nm_per_μm": 0, "efficiency_of_an_ideal_solar_cell_0.5_μm_thick_by_direct_absorption_percent": 3.4}, "ground_state": {"method": "r²SCAN+rVV10", "program": "dft", "energy_above_hull_meV_per_atom": 10, "magnetic_order": "none"}, "notes_on_the_results": {"notes": ["Every transition is moved up by 1.01 eV, which makes the least direct gap 2.91 eV, as in HSE06. The band gap in HSE06 is 2.88 eV, and without phonons nothing is absorbed between the two.", "The transition across r²SCAN+rVV10's least direct gap, at the zone-boundary point k = (0.5, 0, 0), is forbidden or nearly so: its Kane energy 2|p|²/m is under 0.01 eV. The first transition at that point whose mean Kane energy is 1 eV or more lies 2.18 eV higher.", "Some polarisation reaches 1 per μm at 3.01 eV, and at 3.27 eV all of them do, a spread of 0.26 eV. The first polarisation lies at 36° from b and the last at 55° from c, 56° apart.", "Up to 10 eV, the mean ε₂, smoothed by 0.1 eV, has peaks of 2.4 at 4.3 eV, 3.3 at 5.3 eV, 3.5 at 6.5 eV and 4.6 at 9.3 eV.", "Sunlight (AM1.5G) offers 2.6 mA/cm² above the band gap of 2.88 eV, of which a film 500 nm thick on a mirror, with no reflection at its front, absorbs 1.5. With only the radiative loss of a perfect absorber with that gap, a film's efficiency would be 3.4%.", "In hindsight, the test on AgO probably shows no error of HSE06's."]}, "run_times": {"this_property": ["HSE06 single point with band energies (12 atoms, 36 k-points, bands at 7 k-points): 45 s on 16 vCPUs (Intel Xeon).", "r²SCAN+rVV10 single point with independent-particle optics (12 atoms, 72 k-points, 36-point k-mesh for the optics, 100 bands, k·p interpolation between the k-points): 31 s on 16 vCPUs (Intel Xeon).", "r²SCAN+rVV10 single point with independent-particle optics (12 atoms, 72 k-points, 1 k-point for the optics, 22 empty bands): 16 s on 16 vCPUs (Intel Xeon).", "Together these used 25 vCPU-minutes."]}}